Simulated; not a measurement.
{"formula": "MgAl2Se4", "space_group": "R-3m", "property": "Seebeck coefficient against doping and temperature", "of": {"carriers": "holes"}, "method": {"name": "Boltzmann equation at a constant relaxation time, on r²SCAN's bands with spin–orbit coupling and without rVV10", "program": "The DFT code and BoltzTraP2 26.3.1", "known_error": "In our only tests with gaps over 1 eV in r²SCAN, on three oxides and TiCoSb, whose gaps reach 2.2 eV, it fell short of all 14 measured coefficients, typically by a third. Our checks add no k-points between the lines that a note describes, so a value can occasionally be off by several times what they show, above all where many bands cross near an edge, as in a supercell."}, "notes": ["Each mass is that of one parabolic band with as many holes and the same conductivity or Seebeck coefficient.", "While one sign of carrier conducts, the coefficient depends on how the relaxation time changes with energy, and not on its length. The second set of values has scattering in proportion to the density of states, which in doped crystals missed measurements by more, nearly always falling short, and sometimes had the wrong sign.", "Doping only moves the Fermi level in the static crystal's bands, which is crude at 10²¹ per cm³. Phonon drag and polarons are left out, and whether the crystal can be so doped or so heated isn't calculated.", "The remaining notes are on the crystal's structure and ground state.", "The gap in r²SCAN+rVV10 is typically 20 to 30% too narrow, by our tests."], "caution": "Some of these results are doubtful; see the notes after them.", "values": {"net_doping_per_cm3": [1e+18, 1e+19, 1e+20, 1e+21], "seebeck_coefficient_microvolt_per_K": {"300 K": [504, 306, 121, 59], "600 K": [606, 408, 223, 111], "900 K": [686, 489, 299, 151]}, "seebeck_coefficient_with_scattering_by_density_of_states_microvolt_per_K": {"300 K": [474, 275, 80, 34], "600 K": [549, 351, 160, 67], "900 K": [612, 414, 224, 97]}, "seebeck_coefficient_by_axis_microvolt_per_K": {"a": {"300 K": [504, 306, 121, 59], "600 K": [606, 408, 223, 111], "900 K": [686, 489, 298, 151]}, "c": {"300 K": [548, 349, 141, 106], "600 K": [666, 468, 284, 192], "900 K": [783, 592, 402, 234]}}, "conductivity_over_relaxation_time_1e18_per_ohm_m_s": {"300 K": [0.024, 0.23, 1.9, 11], "600 K": [0.017, 0.17, 1.5, 12], "900 K": [0.014, 0.14, 1.4, 13]}, "conductivity_over_relaxation_time_by_axis_1e18_per_ohm_m_s": {"a": {"300 K": [0.036, 0.35, 2.9, 17], "600 K": [0.025, 0.25, 2.3, 18], "900 K": [0.022, 0.22, 2.1, 19]}, "c": {"300 K": [4.1e-05, 0.00042, 0.0044, 0.04], "600 K": [4.1e-05, 0.00041, 0.0041, 0.057], "900 K": [5.2e-05, 0.00052, 0.0054, 0.078]}}, "undoped_seebeck_coefficient_microvolt_per_K": {"900 K": -794}, "undoped_seebeck_coefficient_with_scattering_by_density_of_states_microvolt_per_K": {"900 K": -920}, "undoped_seebeck_coefficient_by_axis_microvolt_per_K": {"a": {"900 K": -761}, "c": {"900 K": -1021}}, "undoped_conductivity_over_relaxation_time_1e18_per_ohm_m_s": {"900 K": 0.00022}, "undoped_conductivity_over_relaxation_time_by_axis_1e18_per_ohm_m_s": {"a": {"900 K": 0.00028}, "c": {"900 K": 8.2e-05}}, "undoped_carriers_of_each_sign_per_cm3": {"900 K": 2000000000000000.0}, "fermi_level_below_the_valence_band_top_eV": {"300 K": [-0.1, -0.04, 0.04, 0.22], "600 K": [-0.26, -0.14, -0.01, 0.21], "900 K": [-0.43, -0.25, -0.07, 0.19]}, "conductivity_mass_in_electron_masses": {"300 K": [1.2, 1.2, 1.5, 2.5], "600 K": [1.7, 1.7, 1.8, 2.3], "900 K": [1.9, 2.0, 2.0, 2.2]}, "seebeck_mass_in_electron_masses": {"300 K": [1.1, 1.1, 0.99, 2.0], "600 K": [1.2, 1.2, 1.3, 2.0], "900 K": [1.5, 1.5, 1.6, 2.1]}, "highest_power_factor_over_relaxation_time_1e10_W_per_m_K2_s": {"300 K": 4.0, "600 K": 15, "900 K": 29}, "doping_at_that_power_factor_per_cm3": {"300 K": 1e+21, "600 K": 1e+21, "900 K": 1e+21}, "seebeck_coefficient_at_that_power_factor_microvolt_per_K": {"300 K": 59, "600 K": 111, "900 K": 151}, "with_a_coefficient_of_at_least_100_microvolt_per_K": {"highest_power_factor_over_relaxation_time_1e10_W_per_m_K2_s": {"300 K": 3.2}, "doping_at_that_power_factor_per_cm3": {"300 K": 5e+19}, "seebeck_coefficient_at_that_power_factor_microvolt_per_K": {"300 K": 175}}, "gap_of_these_bands_eV": 1.65}, "structure": {"cell": {"a": 3.875, "c": 38.693}, "sites": [["Mg", "3a", 0, 0, 0], ["Al", "6c", 0, 0, 0.2372], ["Se", "6c", 0, 0, 0.1234], ["Se", "6c", 0, 0, 0.2962]], "relaxed_in": "r²SCAN+rVV10", "starting_structure": "a calculated one from the Materials Project"}, "ground_state": {"method": "r²SCAN+rVV10", "program": "dft", "energy_above_hull_meV_per_atom": 23, "magnetic_order": "none"}, "notes_on_the_results": {"notes": ["The bands have a gap of 1.65 eV, against a gap of 1.78 eV without spin–orbit coupling.", "The sums count the calculated bands' states within 1.2 eV of the band edges, with BoltzTraP2's limit on the Fermi function's argument (fd._FD_XMAX) set to 60. For the second set, our script finds the mean squared velocity at each energy in bins of 0.005 meV, on up to eight randomly shifted k-meshes.", "BoltzTraP2 interpolated the bands from 1,304 k-points that symmetry leaves distinct, and misses further points near the edges by about 1 meV. The crystal's lattice planes lie up to 12.9 Å apart, so each k-point near a band edge was put on a line of 16 across the zone, at right angles to those planes. As a check, the sums were repeated with lines of half as many, and with a Fourier series that is smoother from one line to the next, each time with other random shifts. That changes the given tables of Seebeck coefficients and conductivities by 2% or less, with a coefficient's size taken as at least 86 μV/K and at most 500.", "The undoped values hang on the gap, and the coefficient above all on the assumption that electrons and holes have the same relaxation time. At 900 K they hold only for a perfect crystal, since a real one's defects can outnumber so few carriers. At 300 and 600 K so few carriers cross the gap that they aren't given.", "The values without an axis are for grains of all orientations side by side. It can conduct under 5% as well along c as it does at best, so the coefficient there is of little use.", "The highest power factor is sought among the dopings of 10¹⁷ to 10²¹ per cm³ that give the coefficient the carriers' own sign, and leave the Fermi level within 0.5 eV of the gap. At 300, 600 and 900 K it is still rising at one of those limits. At 300 K its coefficient is under 100 μV/K in size, so the carriers' own conduction of heat would leave a poor thermoelectric.", "The remaining notes are on the crystal's structure and ground state.", "The crystal lies 23 meV per atom above another structure of this formula, one built by analogy with a form of ZnAl₂Se₄, in space group I-4."]}, "run_times": {"this_property": ["r²SCAN single point, 2 runs (7 atoms): 10 s (256 k-points) and 11 s (64 k-points) on 4 vCPUs.", "r²SCAN single point with band energies, 2 runs (7 atoms, 64 k-points): 8 s (bands at 3 k-points) and 9 s (bands at 59 k-points) on 4 vCPUs (AMD EPYC).", "r²SCAN+SOC single point with band energies, 3 runs (7 atoms, 64 k-points): from 7 s (bands at 30 k-points) to 13 s (bands at 104 k-points) on 16 vCPUs (AMD EPYC), summing to 32 s.", "r²SCAN+SOC single point with band energies, 6 runs (7 atoms, 64 k-points): from 12 s (bands at 3 k-points) to 4.9 min (bands at 221 k-points) on 4 vCPUs, summing to 14 min.", "BoltzTraP2, band interpolation and Boltzmann transport, 3 runs (7 atoms, 6 bands): from 51 s (664 irreducible k-points) to 84 s (1,304 irreducible k-points) on 4 vCPUs (AMD EPYC), summing to 3.2 min.", "Together these used 81 vCPU-minutes."]}}